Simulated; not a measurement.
{"formula": "CsRb2PaS4", "space_group": "C2/m", "property": "Bader charges", "method": {"name": "r²SCAN+rVV10, with Bader's analysis of the density", "program": "our DFT code", "known_error": "In our tests on over 100 crystals, our DFT code's and VASP's mean charges of an element differed by 0.01 e in the median, and by about 0.3 e at most, in perchlorates, where our DFT code's match a calculation with all the electrons."}, "notes": ["A Bader charge is not an oxidation state: in a salt it's usually smaller, and in an alloy it also counts how the atoms share the space.", "Our own script averages the atoms' charges, and gives any maximum of the density on a bond between two like atoms of a non-metal or metalloid to those atoms.", "The values leave out spin–orbit coupling.", "The remaining notes are on the crystal's structure and ground state.", "Few compounds of Pa have been made, so a missing competing phase is likelier than usual.", "The gap in r²SCAN+rVV10 is typically 20 to 30% too narrow, by our tests.", "With spin–orbit coupling a gap in r²SCAN+rVV10 is usually too narrow, so it needn't be nearer the real one than the gap without."], "values": {"mean_charges_e": {"Cs": 0.77, "Rb": 0.81, "Pa": 2.35, "S": -1.18}, "mean_basin_volumes_Å3": {"Cs": 35.7, "Rb": 28.9, "Pa": 19.4, "S": 34.4}}, "structure": {"cell": {"a": 14.873, "b": 4.214, "c": 8.31, "beta": 105.88}, "sites": [["Cs", "2a", 0, 0, 0], ["Rb", "4i", 0.2694, 0, 0.7605], ["Pa", "2d", 0, 0.5, 0.5], ["S", "4i", 0.0973, 0, 0.4186], ["S", "4i", 0.3888, 0, 0.2036]], "relaxed_in": "r²SCAN+rVV10", "starting_structure": "a calculated one from the Alexandria database"}, "ground_state": {"method": "r²SCAN+rVV10", "program": "our DFT code", "energy_above_hull_meV_per_atom": 3, "magnetic_order": "none"}, "run_times": {"this_property": ["Our DFT code, r²SCAN+rVV10 single point with Bader charges (8 atoms, 160 k-points): 66 s on 4 vCPUs (Intel Xeon)."]}}